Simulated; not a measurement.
{"material": "TiN(001) on LaGaO₃(120) (orthorhombic perovskite structure)", "family": "metal films on ceramics with which they would react", "design": {"metal": "TiN(001)", "substrate": "LaGaO3(120)"}, "interface": "TiN(001) on LaGaO₃(120) (orthorhombic perovskite structure)", "metal_structure": "rock salt", "model": "A clean film on a clean face, at 0 K. It is strained to a common cell with at least six of its atoms to a layer, and never to a smaller one or a multiple of that, even where the two lattices match, so it usually meets the face at many different sites. The work of adhesion is the work to part them, or twice the metal's surface energy if that is less. The contact angle follows from it by the Young–Dupré equation.", "method": "r²SCAN+rVV10 with PAW at 450 eV, in the DFT code. The learned potential PET-MAD searched for the face's reconstruction and the film's placing, and DFT relaxed the lowest that it found, with the ceramic's lower half held and the film's outer layers rigid. There is no dipole correction. Each material's crystal and surface energy, and an insulator's band edges, were calculated once beforehand, and aren't among this design's timed runs.", "check_against_measurements": {"summary": "This method failed its check. On 45 pairs that would react, changes in the work of adhesion were 1.3 J/m² from those of liquid drops, mostly read at second hand, where 0.45 was allowed and predicting none gives 0.94. Under half of the large changes had the right sign. The drops' works were divided by 0.78, for temperature. A real drop lies on the products of its reaction, while this film lies on the unreacted crystal. The angle was not scored, and the height and any barrier are unchecked.", "properties": {}}, "warnings": ["The film is perfectly ordered, and none of its elements is let gather at a face. Its contact angle is only formal."], "work_of_adhesion_J_per_m2": 1.09, "work_to_part_J_per_m2": 1.09, "work_to_part_before_sides_relax_J_per_m2": 1.97, "work_to_part_by_PET_MAD_J_per_m2": 0.76, "given_back_as_sides_relax_J_per_m2": {"film": 0.28, "ceramic": 0.6}, "contact_angle_degrees": 113, "metal_surface_energy_J_per_m2": 1.78, "ceramic_surface_energy_mean_of_both_faces_J_per_m2": 1.56, "first_layer_above_highest_ceramic_atom_angstrom": 1.87, "first_layer_to_nearest_ceramic_atom": {"N–O": {"least_angstrom": 2.56, "mean_angstrom": 2.92, "film_atoms": 17, "film_atoms_near_the_least": 8, "near_means_within_angstrom": 0.35}, "N–La": {"least_angstrom": 2.63, "mean_angstrom": 3.66, "film_atoms": 17, "film_atoms_near_the_least": 4, "near_means_within_angstrom": 0.35}, "N–Ga": {"least_angstrom": 2.76, "mean_angstrom": 3.65, "film_atoms": 17, "film_atoms_near_the_least": 4, "near_means_within_angstrom": 0.35}, "Ti–O": {"least_angstrom": 1.98, "mean_angstrom": 2.83, "film_atoms": 17, "film_atoms_near_the_least": 5, "near_means_within_angstrom": 0.35}, "Ti–La": {"least_angstrom": 3.19, "mean_angstrom": 3.67, "film_atoms": 17, "film_atoms_near_the_least": 8, "near_means_within_angstrom": 0.35}, "Ti–Ga": {"least_angstrom": 2.79, "mean_angstrom": 3.61, "film_atoms": 17, "film_atoms_near_the_least": 2, "near_means_within_angstrom": 0.35}}, "in_the_top_angstrom_of_a_cell_of_the_bare_face": "2 O and 1 La", "area_angstrom2": 147.9, "film_principal_strains": [0.0258, -0.0497], "angle_as_laid_between_film_shortest_in_plane_bond_and_face_shortest_repeat_degrees": 10.6, "k_mesh": [3, 2, 1], "electron_barrier_with_HSE06_edges_eV": 1.42, "ceramic_HSE06_gap_on_its_mesh_eV": 5.53, "barrier_range_over_the_middle_atoms_eV": 0.59, "barrier_definition": "The bulk's HSE06 conduction edge, lined up on the electrostatic potential at the slab's middle atoms, less the slab's r²SCAN+rVV10 Fermi level. The range is the span of those atoms' line-ups. That span is between single sites of a thin, relaxed slab, and isn't the mean's error. In 173 test designs the innermost atoms alone moved the mean by at most about 0.25 eV.", "bulk_HSE06_and_r2SCAN_edges_seconds_on_16_CPUs": 175, "crystals": ["LaGaO₃ is indexed in Pnma, with a = 5.481 Å, b = 7.755 Å, c = 5.508 Å, as DFT relaxed it. It started from the Crystallography Open Database's entry 1526869, which PET-MAD relaxed first."], "structure_relaxed_by_PET_MAD": {"cell_angstrom": [[0.0, -11.015, 0.0], [13.428, -5.508, 0.0], [0.0, 0.0, 29.084]], "elements": ["O", "O", "O", "O", "La", "La", "O", "O", "Ga", "Ga", "Ga", "Ga", "O", "O", "La", "La", "O", "O", "O", "O", "O", "O", "O", "O", "La", "La", "O", "O", "Ga", "Ga", "Ga", "Ga", "O", "O", "La", "La", "O", "O", "O", "O", "O", "O", "O", "O", "La", "La", "O", "O", "Ga", "Ga", "Ga", "Ga", "O", "O", "La", "La", "O", "O", "O", "O", "O", "O", "O", "O", "La", "La", "O", "O", "Ga", "Ga", "Ga", "Ga", "O", "O", "La", "La", "O", "O", "O", "O", "O", "O", "O", "O", "La", "La", "O", "O", "Ga", "Ga", "Ga", "Ga", "O", "O", "La", "La", "O", "O", "O", "O", "O", "O", "O", "O", "La", "La", "O", "O", "Ga", "Ga", "Ga", "Ga", "O", "O", "La", "La", "O", "O", "O", "O", "Ti", "Ti", "Ti", "Ti", "Ti", "Ti", "Ti", "Ti", "Ti", "Ti", "Ti", "Ti", "Ti", "Ti", "Ti", "Ti", "Ti", "N", "N", "N", "N", "N", "N", "N", "N", "N", "N", "N", "N", "N", "N", "N", "N", "N", "Ti", "Ti", "Ti", "Ti", "Ti", "Ti", "Ti", "Ti", "Ti", "Ti", "Ti", "Ti", "Ti", "Ti", "Ti", "Ti", "Ti", "N", "N", "N", "N", "N", "N", "N", "N", "N", "N", "N", "N", "N", "N", "N", "N", "N", "Ti", "Ti", "Ti", "Ti", "Ti", "Ti", "Ti", "Ti", "Ti", "Ti", "Ti", "Ti", "Ti", "Ti", "Ti", "Ti", "Ti", "N", "N", "N", "N", "N", "N", "N", "N", "N", "N", "N", "N", "N", "N", "N", "N", "N", "Ti", "Ti", "Ti", "Ti", "Ti", "Ti", "Ti", "Ti", "Ti", "Ti", "Ti", "Ti", "Ti", "Ti", "Ti", "Ti", "Ti", "N", "N", "N", "N", "N", "N", "N", "N", "N", "N", "N", "N", "N", "N", "N", "N", "N"], "positions_angstrom": [[0.928, -10.467, 5.5], [0.928, -4.96, 5.5], [7.696, -6.348, 5.714], [7.696, -11.856, 5.714], [12.381, -11.078, 6.384], [12.381, -5.571, 6.384], [5.854, -8.69, 6.558], [5.854, -3.182, 6.558], [2.276, -11.017, 6.522], [2.276, -5.51, 6.522], [9.007, -10.996, 6.577], [9.007, -5.488, 6.577], [12.558, -7.869, 6.55], [12.558, -13.376, 6.55], [5.738, -5.466, 6.486], [5.738, -10.974, 6.486], [10.232, -9.651, 6.61], [10.232, -15.158, 6.61], [3.614, -6.738, 6.776], [3.614, -12.245, 6.776], [3.11, -9.562, 7.332], [3.11, -4.055, 7.332], [9.995, -6.82, 7.437], [9.995, -12.328, 7.437], [1.03, -8.344, 7.899], [1.03, -2.836, 7.899], [7.839, -10.518, 8.012], [7.839, -5.01, 8.012], [11.181, -8.312, 7.809], [11.181, -13.82, 7.809], [4.472, -8.256, 7.796], [4.472, -2.749, 7.796], [1.145, -5.961, 8.016], [1.145, -11.468, 8.016], [7.838, -8.142, 7.903], [7.838, -13.65, 7.903], [12.377, -9.79, 8.467], [12.377, -15.297, 8.467], [5.805, -6.91, 8.588], [5.805, -12.418, 8.588], [5.314, -9.747, 8.983], [5.314, -4.24, 8.983], [12.2, -6.974, 9.093], [12.2, -12.481, 9.093], [3.333, -10.997, 9.54], [3.333, -5.489, 9.54], [10.034, -8.672, 9.405], [10.034, -14.179, 9.405], [6.705, -10.996, 9.611], [6.705, -5.488, 9.611], [13.41, -11.033, 9.59], [13.41, -5.526, 9.59], [3.364, -7.87, 9.445], [3.364, -2.363, 9.445], [10.17, -5.545, 9.649], [10.17, -11.053, 9.649], [1.176, -9.518, 10.022], [1.176, -4.01, 10.022], [8.091, -6.764, 10.165], [8.091, -12.271, 10.165], [7.602, -9.545, 10.613], [7.579, -4.036, 10.58], [1.037, -6.79, 10.69], [1.028, -1.29, 10.651], [5.472, -8.347, 11.022], [5.476, -2.77, 10.967], [12.322, -10.627, 11.219], [12.352, -5.147, 11.288], [2.25, -8.275, 11.056], [2.239, -2.772, 11.067], [8.979, -8.252, 11.05], [8.954, -13.748, 11.04], [5.658, -5.925, 11.287], [5.636, -11.413, 11.262], [12.335, -8.24, 11.072], [12.27, -13.747, 11.054], [3.464, -9.718, 11.592], [3.486, -4.185, 11.685], [10.319, -6.966, 11.733], [10.259, -12.441, 11.676], [9.929, -9.632, 12.108], [9.926, -4.118, 12.051], [3.304, -7.044, 12.168], [3.236, -1.489, 12.186], [7.886, -10.926, 12.699], [7.854, -5.463, 12.625], [1.125, -8.682, 12.742], [1.07, -3.221, 12.65], [11.182, -11.015, 12.865], [11.189, -5.458, 12.903], [4.427, -11.036, 12.89], [4.53, -5.633, 12.872], [7.898, -7.841, 12.752], [7.814, -13.346, 12.667], [1.126, -5.645, 12.797], [1.193, -11.076, 12.727], [5.739, -9.64, 13.3], [5.734, -4.126, 13.381], [12.494, -6.878, 13.458], [12.427, -12.446, 13.195], [12.109, -9.665, 13.995], [12.069, -15.111, 14.065], [5.488, -6.971, 14.047], [5.262, -12.377, 14.029], [10.041, -8.144, 14.144], [9.956, -13.69, 14.204], [3.005, -10.516, 14.147], [3.161, -5.355, 14.212], [6.711, -8.324, 14.18], [6.565, -2.609, 14.044], [13.362, -8.362, 14.136], [13.302, -13.792, 14.119], [9.74, -5.788, 14.138], [9.857, -11.437, 14.182], [3.242, -8.213, 14.303], [3.364, -3.024, 14.169], [8.118, -9.131, 15.07], [7.861, -2.701, 15.252], [1.041, -7.293, 15.073], [1.348, -2.696, 15.22], [10.185, -22.74, 17.274], [11.798, -14.4, 17.334], [10.972, -18.563, 17.396], [13.343, -16.948, 17.349], [15.728, -15.37, 17.357], [12.552, -21.165, 17.298], [14.901, -19.501, 17.175], [17.309, -17.894, 17.37], [19.661, -16.326, 17.336], [14.16, -23.744, 17.08], [16.516, -22.106, 17.26], [18.894, -20.533, 17.368], [21.248, -18.916, 17.166], [18.107, -24.732, 17.418], [20.439, -23.096, 17.362], [9.402, -16.025, 17.316], [8.547, -20.196, 17.128], [10.564, -20.654, 17.108], [12.167, -23.272, 17.114], [11.378, -16.48, 17.178], [13.759, -14.87, 17.13], [16.165, -24.256, 17.132], [12.914, -19.038, 17.185], [15.331, -17.401, 17.227], [17.701, -15.812, 17.175], [20.021, -25.196, 17.207], [14.529, -21.63, 17.146], [16.922, -20.002, 17.072], [19.269, -18.418, 17.194], [8.203, -11.292, 17.172], [18.486, -22.619, 17.188], [20.845, -21.048, 17.222], [9.838, -13.894, 17.103], [8.998, -18.08, 17.13], [8.221, -11.285, 19.339], [9.792, -13.863, 19.307], [8.993, -18.107, 19.35], [11.37, -16.458, 19.369], [13.75, -14.818, 19.346], [10.556, -20.686, 19.316], [12.962, -19.078, 19.355], [15.318, -17.449, 19.374], [17.694, -15.82, 19.373], [12.179, -23.274, 19.304], [14.53, -21.652, 19.319], [16.878, -20.03, 19.313], [19.295, -18.422, 19.357], [16.092, -24.217, 19.324], [18.466, -22.613, 19.367], [20.86, -20.996, 19.37], [20.079, -25.228, 19.37], [10.195, -22.787, 19.301], [11.772, -14.359, 19.326], [10.976, -18.578, 19.354], [13.347, -16.95, 19.34], [15.72, -15.328, 19.342], [12.551, -21.168, 19.311], [14.925, -19.544, 19.314], [17.303, -17.929, 19.348], [19.671, -16.312, 19.336], [14.138, -23.749, 19.278], [16.501, -22.127, 19.301], [18.873, -20.515, 19.346], [21.257, -18.901, 19.315], [18.084, -24.727, 19.369], [20.451, -23.11, 19.347], [9.4, -15.984, 19.322], [8.606, -20.198, 19.295], [10.19, -22.783, 21.471], [11.769, -14.359, 21.471], [10.979, -18.571, 21.471], [13.349, -16.951, 21.471], [15.719, -15.331, 21.471], [12.559, -21.163, 21.471], [14.929, -19.543, 21.471], [17.298, -17.923, 21.471], [19.668, -16.303, 21.471], [14.139, -23.754, 21.471], [16.509, -22.135, 21.471], [18.878, -20.515, 21.471], [21.248, -18.895, 21.471], [18.088, -24.726, 21.471], [20.458, -23.107, 21.471], [9.4, -15.979, 21.471], [8.61, -20.191, 21.471], [10.584, -20.677, 21.471], [12.164, -23.269, 21.471], [11.374, -16.465, 21.471], [13.744, -14.845, 21.471], [16.114, -24.24, 21.471], [12.954, -19.057, 21.471], [15.324, -17.437, 21.471], [17.694, -15.817, 21.471], [20.063, -25.212, 21.471], [14.534, -21.649, 21.471], [16.904, -20.029, 21.471], [19.273, -18.409, 21.471], [8.215, -11.282, 21.471], [18.483, -22.621, 21.471], [20.853, -21.001, 21.471], [9.795, -13.873, 21.471], [9.005, -18.085, 21.471], [8.215, -11.282, 23.584], [9.795, -13.873, 23.584], [9.005, -18.085, 23.584], [11.374, -16.465, 23.584], [13.744, -14.845, 23.584], [10.584, -20.677, 23.584], [12.954, -19.057, 23.584], [15.324, -17.437, 23.584], [17.694, -15.817, 23.584], [12.164, -23.269, 23.584], [14.534, -21.649, 23.584], [16.904, -20.029, 23.584], [19.273, -18.409, 23.584], [16.114, -24.24, 23.584], [18.483, -22.621, 23.584], [20.853, -21.001, 23.584], [20.063, -25.212, 23.584], [10.19, -22.783, 23.584], [11.769, -14.359, 23.584], [10.979, -18.571, 23.584], [13.349, -16.951, 23.584], [15.719, -15.331, 23.584], [12.559, -21.163, 23.584], [14.929, -19.543, 23.584], [17.298, -17.923, 23.584], [19.668, -16.303, 23.584], [14.139, -23.754, 23.584], [16.509, -22.135, 23.584], [18.878, -20.515, 23.584], [21.248, -18.895, 23.584], [18.088, -24.726, 23.584], [20.458, -23.107, 23.584], [9.4, -15.979, 23.584], [8.61, -20.191, 23.584]]}, "structure_relaxed_by_DFT": {"cell_angstrom": [[0.0, -11.015, 0.0], [13.428, -5.508, 0.0], [0.0, 0.0, 29.084]], "elements": ["O", "O", "O", "O", "La", "La", "O", "O", "Ga", "Ga", "Ga", "Ga", "O", "O", "La", "La", "O", "O", "O", "O", "O", "O", "O", "O", "La", "La", "O", "O", "Ga", "Ga", "Ga", "Ga", "O", "O", "La", "La", "O", "O", "O", "O", "O", "O", "O", "O", "La", "La", "O", "O", "Ga", "Ga", "Ga", "Ga", "O", "O", "La", "La", "O", "O", "O", "O", "O", "O", "O", "O", "La", "La", "O", "O", "Ga", "Ga", "Ga", "Ga", "O", "O", "La", "La", "O", "O", "O", "O", "O", "O", "O", "O", "La", "La", "O", "O", "Ga", "Ga", "Ga", "Ga", "O", "O", "La", "La", "O", "O", "O", "O", "O", "O", "O", "O", "La", "La", "O", "O", "Ga", "Ga", "Ga", "Ga", "O", "O", "La", "La", "O", "O", "O", "O", "Ti", "Ti", "Ti", "Ti", "Ti", "Ti", "Ti", "Ti", "Ti", "Ti", "Ti", "Ti", "Ti", "Ti", "Ti", "Ti", "Ti", "N", "N", "N", "N", "N", "N", "N", "N", "N", "N", "N", "N", "N", "N", "N", "N", "N", "Ti", "Ti", "Ti", "Ti", "Ti", "Ti", "Ti", "Ti", "Ti", "Ti", "Ti", "Ti", "Ti", "Ti", "Ti", "Ti", "Ti", "N", "N", "N", "N", "N", "N", "N", "N", "N", "N", "N", "N", "N", "N", "N", "N", "N", "Ti", "Ti", "Ti", "Ti", "Ti", "Ti", "Ti", "Ti", "Ti", "Ti", "Ti", "Ti", "Ti", "Ti", "Ti", "Ti", "Ti", "N", "N", "N", "N", "N", "N", "N", "N", "N", "N", "N", "N", "N", "N", "N", "N", "N", "Ti", "Ti", "Ti", "Ti", "Ti", "Ti", "Ti", "Ti", "Ti", "Ti", "Ti", "Ti", "Ti", "Ti", "Ti", "Ti", "Ti", "N", "N", "N", "N", "N", "N", "N", "N", "N", "N", "N", "N", "N", "N", "N", "N", "N"], "positions_angstrom": [[0.928, -10.467, 5.5], [0.928, -4.96, 5.5], [7.696, -6.348, 5.714], [7.696, -11.856, 5.714], [12.381, -11.078, 6.384], [12.381, -5.571, 6.384], [5.854, -8.69, 6.558], [5.854, -3.182, 6.558], [2.276, -11.017, 6.522], [2.276, -5.51, 6.522], [9.007, -10.996, 6.577], [9.007, -5.488, 6.577], [12.558, -7.869, 6.55], [12.558, -13.376, 6.55], [5.738, -5.466, 6.486], [5.738, -10.974, 6.486], [10.232, -9.651, 6.61], [10.232, -15.158, 6.61], [3.614, -6.738, 6.776], [3.614, -12.245, 6.776], [3.11, -9.562, 7.332], [3.11, -4.055, 7.332], [9.995, -6.82, 7.437], [9.995, -12.328, 7.437], [1.03, -8.344, 7.899], [1.03, -2.836, 7.899], [7.839, -10.518, 8.012], [7.839, -5.01, 8.012], [11.181, -8.312, 7.809], [11.181, -13.82, 7.809], [4.472, -8.256, 7.796], [4.472, -2.749, 7.796], [1.145, -5.961, 8.016], [1.145, -11.468, 8.016], [7.838, -8.142, 7.903], [7.838, -13.65, 7.903], [12.377, -9.79, 8.467], [12.377, -15.297, 8.467], [5.805, -6.91, 8.588], [5.805, -12.418, 8.588], [5.314, -9.747, 8.983], [5.314, -4.24, 8.983], [12.2, -6.974, 9.093], [12.2, -12.481, 9.093], [3.333, -10.997, 9.54], [3.333, -5.489, 9.54], [10.034, -8.672, 9.405], [10.034, -14.179, 9.405], [6.705, -10.996, 9.611], [6.705, -5.488, 9.611], [13.41, -11.033, 9.59], [13.41, -5.526, 9.59], [3.364, -7.87, 9.445], [3.364, -2.363, 9.445], [10.17, -5.545, 9.649], [10.17, -11.053, 9.649], [1.176, -9.518, 10.022], [1.176, -4.01, 10.022], [8.091, -6.764, 10.165], [8.091, -12.271, 10.165], [7.623, -9.546, 10.603], [7.568, -4.023, 10.579], [0.966, -6.822, 10.634], [1.06, -1.257, 10.631], [5.523, -8.289, 11.136], [5.517, -2.739, 10.965], [12.284, -10.628, 11.164], [12.337, -5.17, 11.251], [2.228, -8.278, 11.039], [2.228, -2.747, 11.069], [8.973, -8.252, 11.079], [8.932, -13.738, 11.067], [5.576, -5.851, 11.11], [5.627, -11.388, 11.255], [12.349, -8.285, 11.088], [12.298, -13.768, 11.041], [3.497, -9.672, 11.636], [3.467, -4.15, 11.662], [10.338, -6.999, 11.715], [10.259, -12.467, 11.743], [9.958, -9.721, 12.222], [9.902, -4.204, 11.954], [3.156, -6.911, 12.005], [3.259, -1.454, 12.186], [7.822, -10.815, 12.799], [7.726, -5.503, 12.709], [1.087, -8.797, 12.63], [0.993, -3.204, 12.548], [11.186, -11.107, 12.977], [11.204, -5.523, 12.84], [4.444, -11.0, 12.935], [4.45, -5.584, 12.708], [7.92, -7.866, 12.718], [7.764, -13.233, 12.612], [1.098, -5.631, 12.772], [1.196, -11.131, 12.796], [5.75, -9.606, 13.376], [5.705, -4.085, 13.24], [12.455, -6.946, 13.414], [12.5, -12.506, 13.087], [12.261, -9.842, 14.012], [12.173, -15.206, 14.051], [5.436, -7.011, 13.399], [5.317, -12.344, 14.077], [9.965, -8.078, 14.15], [9.997, -13.97, 14.103], [2.991, -10.53, 14.231], [3.217, -5.41, 14.212], [6.72, -8.139, 14.407], [6.582, -2.611, 13.997], [13.338, -8.404, 14.134], [13.353, -13.825, 14.059], [9.773, -5.671, 14.16], [10.252, -11.767, 14.574], [3.345, -8.177, 14.154], [3.456, -3.071, 14.109], [8.367, -9.588, 14.819], [7.891, -3.248, 15.003], [1.177, -7.271, 14.81], [1.45, -2.716, 15.018], [10.444, -22.962, 16.642], [12.052, -14.731, 16.916], [11.241, -18.896, 17.066], [13.607, -17.256, 17.018], [16.003, -15.7, 16.894], [12.81, -21.46, 16.952], [15.154, -19.784, 16.926], [17.59, -18.179, 17.048], [19.918, -16.651, 17.028], [14.446, -23.995, 16.805], [16.778, -22.316, 16.838], [19.168, -20.85, 17.005], [21.513, -19.222, 16.897], [18.387, -25.07, 17.031], [20.683, -23.456, 16.869], [9.654, -16.379, 16.873], [8.795, -20.564, 16.807], [10.825, -20.953, 16.833], [12.42, -23.546, 16.808], [11.644, -16.801, 16.878], [14.024, -15.168, 16.764], [16.425, -24.551, 16.759], [13.168, -19.344, 16.917], [15.607, -17.701, 16.973], [17.983, -16.128, 16.9], [20.304, -25.575, 17.004], [14.783, -21.892, 16.876], [17.175, -20.263, 16.75], [19.537, -18.725, 16.903], [8.458, -11.635, 16.893], [18.73, -22.896, 16.871], [21.109, -21.401, 16.964], [10.078, -14.213, 16.725], [9.262, -18.446, 16.764], [8.501, -11.611, 19.024], [10.057, -14.168, 18.901], [9.242, -18.404, 18.968], [11.623, -16.749, 19.017], [14.021, -15.117, 18.953], [10.81, -21.033, 19.004], [13.226, -19.38, 19.041], [15.584, -17.717, 19.056], [17.941, -16.11, 19.039], [12.416, -23.579, 18.929], [14.794, -21.969, 19.002], [17.137, -20.342, 18.944], [19.562, -18.739, 19.034], [16.359, -24.518, 18.924], [18.732, -22.932, 18.992], [21.133, -21.352, 19.032], [20.348, -25.524, 19.051], [10.455, -23.108, 18.94], [12.032, -14.663, 18.966], [11.233, -18.89, 19.023], [13.604, -17.245, 19.012], [15.98, -15.62, 18.975], [12.809, -21.474, 18.983], [15.186, -19.843, 19.019], [17.567, -18.234, 19.027], [19.934, -16.624, 19.018], [14.39, -24.045, 18.962], [16.765, -22.432, 18.959], [19.138, -20.83, 19.0], [21.518, -19.228, 18.999], [18.345, -25.029, 19.018], [20.709, -23.43, 18.996], [9.665, -16.296, 18.962], [8.868, -20.517, 18.992], [10.448, -23.092, 21.138], [12.028, -14.669, 21.138], [11.238, -18.881, 21.138], [13.607, -17.261, 21.138], [15.977, -15.641, 21.138], [12.817, -21.472, 21.138], [15.187, -19.853, 21.138], [17.557, -18.233, 21.138], [19.926, -16.613, 21.138], [14.397, -24.064, 21.138], [16.767, -22.444, 21.138], [19.136, -20.824, 21.138], [21.506, -19.205, 21.138], [18.347, -25.036, 21.138], [20.716, -23.416, 21.138], [9.658, -16.289, 21.138], [8.868, -20.5, 21.138], [10.843, -20.986, 21.138], [12.422, -23.578, 21.138], [11.633, -16.775, 21.138], [14.002, -15.155, 21.138], [16.372, -24.55, 21.138], [13.212, -19.367, 21.138], [15.582, -17.747, 21.138], [17.952, -16.127, 21.138], [20.321, -25.522, 21.138], [14.792, -21.958, 21.138], [17.162, -20.339, 21.138], [19.532, -18.719, 21.138], [8.473, -11.591, 21.138], [18.742, -22.93, 21.138], [21.111, -21.31, 21.138], [10.053, -14.183, 21.138], [9.263, -18.395, 21.138], [8.473, -11.591, 23.25], [10.053, -14.183, 23.25], [9.263, -18.395, 23.25], [11.633, -16.775, 23.25], [14.002, -15.155, 23.25], [10.843, -20.986, 23.25], [13.212, -19.367, 23.25], [15.582, -17.747, 23.25], [17.952, -16.127, 23.25], [12.422, -23.578, 23.25], [14.792, -21.958, 23.25], [17.162, -20.339, 23.25], [19.532, -18.719, 23.25], [16.372, -24.55, 23.25], [18.742, -22.93, 23.25], [21.111, -21.31, 23.25], [20.321, -25.522, 23.25], [10.448, -23.092, 23.25], [12.028, -14.669, 23.25], [11.238, -18.881, 23.25], [13.607, -17.261, 23.25], [15.977, -15.641, 23.25], [12.817, -21.472, 23.25], [15.187, -19.853, 23.25], [17.557, -18.233, 23.25], [19.926, -16.613, 23.25], [14.397, -24.064, 23.25], [16.767, -22.444, 23.25], [19.136, -20.824, 23.25], [21.506, -19.205, 23.25], [18.347, -25.036, 23.25], [20.716, -23.416, 23.25], [9.658, -16.289, 23.25], [8.868, -20.5, 23.25]]}, "notes_on_the_results": {"warnings": ["By PET-MAD's energies of known phases, these two would react, by 0.10 eV an atom. This is their contact before any new phase has grown."]}, "run_times": ["search of a film's placings with PET-MAD (256 atoms): 240 s on 16 vCPUs (AMD EPYC).", "r²SCAN+rVV10 relaxation of a slab, 5 runs (120 to 256 atoms): 99 to 3,875 s each on 16 vCPUs (AMD EPYC, Intel Xeon).", "r²SCAN+rVV10 levels of a slab (256 atoms): 411 s on 16 vCPUs (Intel Xeon)."]}